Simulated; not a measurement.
{"formula": "Bi2FeTiO6", "space_group": "Pm", "property": "altermagnetism and spin splitting", "method": {"name": "r²SCAN+U (U = 2.5 eV on Fe and 1.4 eV on Ti)", "program": "dft", "known_error": "Its classing of a given order agreed with a second analysis for all 137 antiferromagnets in our tests, so it is as sure as the calculated order and structure."}, "notes": ["The values leave out spin–orbit coupling.", "The remaining notes are on the crystal's structure and ground state.", "In our tests on oxides, the gap in r²SCAN with a U missed measured ones by 0.5 eV on average, and was about as often too wide as too narrow.", "With spin–orbit coupling a gap in r²SCAN+U is usually too narrow, so it needn't be nearer the real one than the gap without.", "r²SCAN+U can choose the wrong magnetic order, or give one to a crystal that really has none."], "values": {"is_altermagnet": false, "largest_spin_moment_within_a_sphere_μB": 3.27}, "structure": {"cell": {"a": 4.851, "b": 5.385, "c": 5.381, "beta": 91.06}, "sites": [["Bi", "1a", 0, 0, 0], ["Bi", "1b", 0.0307, 0.5, 0.5406], ["Fe", "1a", 0.4573, 0, 0.5546], ["Ti", "1b", 0.4256, 0.5, 0.0709], ["O", "1a", 0.8438, 0, 0.62], ["O", "1b", 0.7889, 0.5, 0.0712], ["O", "2c", 0.2868, 0.2596, 0.821], ["O", "2c", 0.2952, 0.2621, 0.3093]], "relaxed_in": "r²SCAN+U (U = 2.5 eV on Fe and 1.4 eV on Ti)", "starting_structure": "a calculated one from the Alexandria database"}, "ground_state": {"method": "r²SCAN+U", "program": "dft", "energy_above_hull_meV_per_atom": 46, "magnetic_order": "antiferromagnetic"}, "notes_on_the_results": {"notes": ["In the calculated order, spins are opposed in all of the Fe–Fe pairs at 4.85 Å and in all at 5.38 Å. The real crystal's pattern can be another.", "It isn't an altermagnet, since a translation takes one spin's atoms to the other's, which makes the two spins' bands the same at every k-point. None of the orders that were searched is one.", "The remaining notes are on the crystal's structure and ground state.", "Another structure of this formula, one from the Materials Project in space group P1, lies 7 meV per atom below the crystal."]}}